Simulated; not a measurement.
{"formula": "CaMn2PuO6", "space_group": "Cm", "property": "relaxed structure and formation energy", "method": {"name": "r²SCAN+U (U = 1.7 eV on Mn and 1 eV on Pu)", "program": "dft", "known_error": "On 18 oxides and halides of Np and Pu in our tests, each left out of the fit of its elements' energies, it missed measured formation enthalpies by 0.04 eV per atom on average, but, partly against estimated enthalpies, it put some halides 0.05 to 0.27 too low."}, "notes": ["A learned potential took the relaxation's first steps, and DFT finished it. No distortion of lower symmetry was looked for, except any that an order of spins or orbitals brings, so the crystal may be unstable against one.", "The values with spin–orbit coupling rest on a further run, with no atom moved and the spins started along c. All the others leave it out.", "The hull is built from a list of measured and predicted phases of these elements, in the same method. Most of those were relaxed by a learned potential and then loosely by DFT, which in a few left the potential's cell as it was.", "The energies of the metals with a U, and of O₂, F₂ and Cl₂, each have a shift that is fitted to measured formation enthalpies.", "The density takes Pu's mass number as 244.", "The states at the Fermi level are averaged over about 0.1 eV.", "A label such as O1 counts that element's sites, in the structure's order.", "The formation energy is relative to fcc Ca, Mn's fitted energy, Pu's fitted energy and O₂'s fitted energy.", "Our list of phases has no other structure of this formula, so none was compared.", "The moments on plutonium are the spins alone, without the orbital moment, which opposes the spin and is usually as large or larger. The real moments on plutonium, and their order, may be quite different, or they may vanish. With five 5f electrons plutonium's real moment is about 1 μB at most, and with six it is zero, so a larger spin here doesn't mean a larger real moment.", "Plutonium has no stable isotope, so this crystal is radioactive.", "The formation energy isn't corrected for spin–orbit coupling.", "r²SCAN+U can choose the wrong magnetic order, or give one to a crystal that really has none."], "caution": "Some of these results are doubtful; see the notes after them.", "structure": {"cell": {"a": 7.658, "b": 7.644, "c": 5.384, "beta": 134.63}, "sites": [["Ca", "2a", 0, 0, 0], ["Mn", "4b", 0.0113, 0.2507, 0.5115], ["Pu", "2a", 0.5265, 0, 0.032], ["O", "2a", 0.1075, 0, 0.609], ["O", "2a", 0.426, 0, 0.4158], ["O", "4b", 0.2561, 0.3016, 0.0112], ["O", "4b", 0.2575, 0.3001, 0.5036]], "relaxed_in": "r²SCAN+U (U = 1.7 eV on Mn and 1 eV on Pu)", "before_relaxation": {"source": "a calculated one from the Alexandria database", "space_group": "R3", "cell": {"a": 5.552, "c": 14.966}, "sites": [["Ca", "3a", 0, 0, 0], ["Mn", "3a", 0, 0, 0.2084], ["Mn", "3a", 0, 0, 0.7203], ["Pu", "3a", 0, 0, 0.5136], ["O", "9b", 0.0018, 0.3189, 0.1131], ["O", "9b", 0.0614, 0.6962, 0.2718]]}}, "values": {"formation_energy_eV_per_atom": -2.715, "energy_above_hull_meV_per_atom": 97, "band_gap_eV": 0.0, "states_at_fermi_level_per_eV_per_atom": 0.42, "unenhanced_sommerfeld_coefficient_mJ_per_K2_per_mol_of_atoms": 0.99, "density_g_per_cm3": 7.25, "volume_Å3_per_atom": 11.22, "magnetic_order": "ferromagnetic", "kind_of_order_is_decided_in_this_method": false, "net_moment_μB_per_formula_unit": 12.0, "band_gap_with_spin_orbit_eV": 0.0, "states_at_fermi_level_with_spin_orbit_per_eV_per_atom": 0.45, "dimensions_of_bonding": 3, "is_polar": true, "nearest_neighbours_Å": {"Mn–O": 1.95, "Pu–O": 2.28, "Ca–O": 2.32}, "neighbours": {"Ca": "11 O (5 at 2.32 to 2.44 and 6 at 2.75 to 3.00 Å) [1 more O at 3.13 Å]", "Mn": "6 O (3 at 1.95, 2 at 1.96 and 1 at 1.99 Å) [MnO₆ octahedron, angles 85 to 93°]", "Pu": "7 O at 2.28 to 2.83 Å [4 more O at 3.05 to 3.06 Å]", "O1": "2 Mn at 1.99 Å (149° apart), 1 Pu at 2.28 Å and 2 Ca at 2.75 and 2.76 Å", "O2": "2 Mn at 1.96 Å (152° apart), 1 Ca at 2.32 Å and 2 Pu at 2.66 and 2.83 Å", "O3 and O4": "2 Mn at 1.95 to 1.96 Å (157° apart), 1 Pu at 2.37 to 2.38 Å and 2 Ca (1 at 2.44 and 1 at 3.00 Å)"}, "shortest_distances_of_other_pairs_Å": {"Mn–Pu": 3.26, "Ca–Mn": 3.27, "Ca–Pu": 3.71, "Mn–Mn": 3.81}, "lowest_mixture_of_other_formulas": [{"formula": "CaMn2O4", "space_group": "Pbcm", "share_of_atoms": 0.7, "formation_energy_eV_per_atom": -2.469}, {"formula": "PuO2", "space_group": "Fm-3m", "share_of_atoms": 0.3, "formation_energy_eV_per_atom": -3.613, "structure_is_from": "the Materials Project"}], "energy_above_that_mixture_meV_per_atom": 97}, "notes_on_the_results": {"notes": ["The crystal's relaxation moved far from the starting structure.", "The crystal's relaxation began in space group R3 with 10 atoms in the primitive cell, and didn't keep that symmetry.", "Through its 11 O, Ca shares faces with 6 Mn, edges with 2 Mn and 6 Pu, and corners with 10 Ca. Through its 6 O, Mn shares faces with 3 Ca, edges with 1 Ca and 3 Pu, and corners with 6 Mn (Mn–O–Mn 149 to 157°) and 1 Pu. Through its 7 O, Pu shares edges with 6 Ca and 6 Mn, and corners with 2 Mn and 2 Pu.", "The magnetic order is undecided, since the states that were compared may fill their orbitals differently.", "Occupations of the d and f shells' natural orbitals, out of 1 for each spin, with U = 1.7 eV on Mn and 1 eV on Pu: Mn, majority 0.99 × 3, 0.70, 0.69 and minority 0.21 × 2, 0.09, 0.08 × 2; Pu, majority 0.99 × 4, 0.58, 0.10, 0.09 and minority 0.06 × 2, 0.05, 0.03 × 2, 0.02 × 2. These 5f orbitals are found without spin–orbit coupling, which would mix them, so the real states are combinations of them.", "The electrons with a U may settle in several states, and this is the lowest that a search found in this cell. The orbitals with a U have less symmetry than the starting structure, and the atoms were free to follow. An order of f orbitals can distort a crystal far more here than it really does.", "The crystal comes out as a metal with its U, which suits insulators: a U favours moments, and an order of charges or orbitals that would open a gap can be missed."]}, "run_times": {"relaxation_and_ground_state": ["The learned potential PET-OMat, first guess at the structure, which DFT may not use (10 atoms): 9 s on 4 vCPUs (AMD EPYC).", "r²SCAN+U single point, 19 runs (10 atoms, spin-polarised): from 10 s (4×4×4 k-mesh) to 1.9 min (6×6×6 k-mesh, light settings) on 4 vCPUs, summing to 22 min.", "r²SCAN+U single point, 22 runs (spin-polarised): from 9 s to 2.7 min (both of those: 20 atoms, 108 k-points, light settings) on 16 vCPUs, summing to 22 min.", "r²SCAN+U search for the lowest filling of the orbitals, 2 runs (10 atoms, spin-polarised, light settings): 2.1 min (25 k-points) and 7.1 min (3×3×3 k-mesh) on 4 vCPUs (Intel Xeon).", "r²SCAN+U relaxation, 12 runs (spin-polarised): from 52 s (20 atoms, 81 k-points, 2 steps) to 74 min (20 atoms, 392 k-points, 10 steps) on 16 vCPUs, summing to 4.1 h.", "r²SCAN+U relaxation, with its SCF unconverged (10 atoms, 7×7×7 k-mesh, spin-polarised, 5 steps): 6.3 min on 16 vCPUs (Intel Xeon).", "r²SCAN+U single point with band energies, 3 runs (10 atoms, 9×9×9 k-mesh, spin-polarised): from 81 s (bands at 15 k-points) to 3.0 min (bands at 476 k-points) on 16 vCPUs (Intel Xeon), summing to 6.4 min.", "r²SCAN+U single point with density of states (10 atoms, 6×6×6 k-mesh, 12×12×12 k-mesh for the density of states, spin-polarised): 2.0 min on 16 vCPUs (Intel Xeon).", "r²SCAN+U+SOC single point with density of states (10 atoms, 6×6×6 k-mesh, 12×12×12 k-mesh for the density of states): 15 min on 16 vCPUs (Intel Xeon).", "Together these used 81 vCPU-hours."]}}